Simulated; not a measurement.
{"conductor": "TaC (rock salt)", "boundary": "Σ59 (7-13)[11-2] symmetric tilt boundary", "disorientation_deg": 46.0, "series": ["The resistance of grain boundaries in TaC (rock salt): symmetric tilt about [11-2]", "The resistance of the Σ59 (7-13)[11-2] symmetric tilt boundary in cubic conductors"], "method": "Landauer transmission at zero bias between two semi-infinite perfect crystals, from plane-wave PAW DFT in our DFT code, in r²SCAN, PBEsol, LAK (the meta-GGA of Lebeda, Aschebrock and Kümmel) and PBEsol+SOC (with spin–orbit coupling), all on one structure. The junction's potential comes from a slab of 169 atoms, with about 15 Å or more of each crystal, k-points that span 57 Å or more, Fermi–Dirac occupations at 300 K and no search for lower electronic states. Each crystal's potential comes from a bulk run of its own. The plane waves fade out smoothly around 390 eV in r²SCAN, 390 eV in PBEsol, 570 eV in LAK and 390 eV in PBEsol+SOC. The conductance per area, G, is averaged over the electrons' energies at 300 K, with the atoms at rest, and is summed over 554 inequivalent k-points in r²SCAN, which the program refined. With G₁ and G₂ the perfect crystals' ballistic conductances, the specific resistance is 1/G − (1/G₁ + 1/G₂)/2, a formula that takes the arriving electrons' directions to be randomised. 1 fΩ m² is 10⁻¹⁵ Ω m². In r²SCAN, PBEsol, LAK and PBEsol+SOC we left out the program's second self-consistent run, at 300 K and on refined k-points.", "structure_found_by": "The clean boundary is flat, ordered and at 0 K. 771 trials on interatomic potentials, ranked by the learned potential PET-MAD, proposed its forms, at the crystal's own composition. r²SCAN relaxed the best in a periodic bicrystal, whose boundaries are about 13 Å apart, and this is the lowest that ended soundly, or the simplest that ties with it. It was then set between two perfect crystals at r²SCAN's lattice, which were held at the offset of that bicrystal's grains, and r²SCAN relaxed the 19 Å between them again, in a slab with about 7 Å or more of each.", "tests": "On 15 ordered grain boundaries in 11 conductors, 25 Å of each crystal in the slab changed the resistance by at most 0.5%. Relaxing a region about 10 Å thicker around each of those boundaries changed its resistance by at most 2%. As a second code, SIESTA with TBtrans repeated 200 of our smaller ordered boundaries in PBEsol, on the same structures and by the same formula. Of those, 95 had a guest, and 183 were drawn at random. It gave no result on 2 more. Our DFT code's whole resistance differed from SIESTA's by a median 1.3%, and by at most 20%.", "lab_check": "We found no usable measurement of the resistance of a boundary or fault in such a compound. On elemental metals' clean boundaries this method missed its lab check, as in earlier studies, since real polycrystals resisted up to several times as much.", "doubts": ["Some of these results are doubtful; see the notes after them."], "results": {"r²SCAN": {"specific_resistance_fOhm_m2": 1.37, "conductance_per_fOhm_m2": 0.4306, "perfect_crystal's_ballistic_conductance_per_fOhm_m2": 1.05, "percent_of_channels_reflected": 59.0, "program's_estimate_of_the_k_sum's_error_in_the_conductance_percent": 0.7}, "PBEsol": {"specific_resistance_fOhm_m2": 1.33, "conductance_per_fOhm_m2": 0.4379, "perfect_crystal's_ballistic_conductance_per_fOhm_m2": 1.05, "percent_of_channels_reflected": 58.2, "program's_estimate_of_the_k_sum's_error_in_the_conductance_percent": 0.7}, "LAK": {"specific_resistance_fOhm_m2": 1.37, "conductance_per_fOhm_m2": 0.4309, "perfect_crystal's_ballistic_conductance_per_fOhm_m2": 1.05, "percent_of_channels_reflected": 59.1, "program's_estimate_of_the_k_sum's_error_in_the_conductance_percent": 0.7}, "PBEsol+SOC": {"specific_resistance_fOhm_m2": 1.33, "conductance_per_fOhm_m2": 0.4361, "perfect_crystal's_ballistic_conductance_per_fOhm_m2": 1.04, "percent_of_channels_reflected": 58.2, "program's_estimate_of_the_k_sum's_error_in_the_conductance_percent": 0.8}}, "range_across_methods_as_percent_of_their_mean": 3.2, "resistivity_that_one_such_boundary_across_a_line_every_10_nm_would_add_uOhm_cm": {"r²SCAN": 13.7, "PBEsol": 13.3, "LAK": 13.7, "PBEsol+SOC": 13.3}, "copper_calculated_likewise": {"boundary": "Σ5 (210)[001] symmetric tilt boundary", "specific_resistance_fOhm_m2": {"r²SCAN": 0.142, "PBEsol": 0.14, "LAK": 0.146}, "this_boundary's_over_that": {"r²SCAN": 9.6, "PBEsol": 9.5, "LAK": 9.4}}, "the_boundary": {"about": "In r²SCAN, for the clean boundary in the periodic bicrystal. A bond joins unlike atoms within 2.79 Å. An atom is disturbed if its neighbours lie, as a root mean square, over a tenth of the shortest bond from their places in either grain.", "lattice_constants_A": [4.462, 4.462, 4.462], "energy_J_m2": 2.352, "excess_volume_A3_per_A2": 0.49, "repeat's_area_A2": 38.2, "the_boundary's_plane_is": "a mirror", "disturbed_atoms_per_nm2": 49.7, "net_bonds_missing_per_nm2": 15.7, "shortest_distances_A": {"bicrystal": {"C–C": 1.49, "C–Ta": 2.07, "Ta–Ta": 2.75}, "bulk": {"C–C": 3.16, "C–Ta": 2.23, "Ta–Ta": 3.16}}}, "its_electrons": {"method": "r²SCAN", "percent_reflected_at_0.15_eV_below_the_Fermi_level_at_it_and_0.15_eV_above": [58, 59, 59], "least_and_most_Bader_charge_e": {"between_the_crystals": {"C": [-2.04, -1.37], "Ta": [1.61, 2.02]}, "in_the_lower_crystal": {"C": -2.01, "Ta": 2.01}}}, "structure": {"repeat_in_the_plane_A": [[5.4647, 0.0, 0.0], [0.9108, 6.9958, 0.0]], "lower_crystal": {"fills_the_heights_below_A": 3.583, "vectors_A": [[-5.4647, 0.0, 0.0], [-0.9108, -6.9958, 0.0], [-0.9108, 2.9643, 0.5809]], "atoms_A": [["Ta", 0.455, 0.652, 4.019], ["C", 0.455, 3.498, 6.633]]}, "atoms_between_A": [["C", 1.361, 2.671, 3.72], ["Ta", 0.449, 0.656, 4.021], ["C", 5.913, 5.634, 4.302], ["Ta", 5.007, 3.617, 4.604], ["C", 4.098, 1.604, 4.895], ["Ta", 4.085, 6.588, 5.176], ["C", 3.186, 4.567, 5.486], ["Ta", 2.274, 2.546, 5.758], ["C", 1.359, 0.538, 6.058], ["Ta", 1.348, 5.529, 6.327], ["C", 0.45, 3.503, 6.623], ["Ta", 5.009, 1.485, 6.918], ["C", 5.012, 6.463, 7.213], ["Ta", 4.092, 4.451, 7.538], ["C", 3.179, 2.434, 7.779], ["Ta", 2.307, 0.408, 8.1], ["C", 2.284, 5.392, 8.396], ["Ta", 1.34, 3.371, 8.633], ["C", 0.455, 1.375, 8.969], ["Ta", 5.957, 6.35, 9.229], ["C", 5.0, 4.346, 9.561], ["Ta", 4.0, 2.366, 9.82], ["C", 3.165, 0.299, 10.072], ["Ta", 3.151, 5.259, 10.481], ["C", 2.274, 3.275, 10.749], ["Ta", 1.368, 1.301, 11.003], ["C", 1.376, 6.229, 11.3], ["Ta", 5.905, 4.142, 11.471], ["C", 5.02, 2.217, 11.83], ["Ta", 4.151, 0.249, 11.903], ["C", 4.102, 5.125, 12.524], ["C", 2.443, 1.091, 13.265], ["Ta", 3.636, 2.962, 13.265], ["Ta", 2.328, 6.231, 13.265], ["C", 4.102, 5.125, 14.007], ["Ta", 4.151, 0.249, 14.628], ["C", 5.02, 2.217, 14.701], ["Ta", 5.905, 4.142, 15.059], ["C", 1.376, 6.229, 15.231], ["Ta", 1.368, 1.301, 15.528], ["C", 2.274, 3.275, 15.782], ["Ta", 3.151, 5.259, 16.05], ["C", 3.165, 0.299, 16.458], ["Ta", 4.0, 2.366, 16.711], ["C", 5.0, 4.346, 16.969], ["Ta", 5.957, 6.35, 17.302], ["C", 0.455, 1.375, 17.562], ["Ta", 1.34, 3.371, 17.898], ["C", 2.284, 5.392, 18.135], ["Ta", 2.307, 0.408, 18.431], ["C", 3.179, 2.434, 18.751], ["Ta", 4.092, 4.451, 18.992], ["C", 5.012, 6.463, 19.318], ["Ta", 5.009, 1.485, 19.613], ["C", 0.45, 3.503, 19.907], ["Ta", 1.348, 5.529, 20.204], ["C", 1.359, 0.538, 20.473], ["Ta", 2.274, 2.546, 20.773], ["C", 3.186, 4.567, 21.045], ["Ta", 4.085, 6.588, 21.355], ["C", 4.098, 1.604, 21.636], ["Ta", 5.007, 3.617, 21.927], ["C", 5.913, 5.634, 22.229], ["Ta", 0.449, 0.656, 22.509], ["C", 1.361, 2.671, 22.811]], "upper_crystal": {"fills_the_heights_above_A": 22.948, "vectors_A": [[5.4647, 0.0, 0.0], [0.9108, 6.9958, 0.0], [0.9108, -2.9643, 0.5809]], "atoms_A": [["Ta", 0.455, 6.344, 17.284], ["C", 0.455, 3.498, 19.898]]}}, "notes_on_the_results": {"doubts": ["In the transmission's longer slab r²SCAN leaves a force of 0.18 eV/Å on a relaxed atom."]}, "run_times": ["r²SCAN relaxation between two leads, in our DFT code (113 atoms): 178 s on 32 vCPUs (AMD EPYC).", "r²SCAN transmission in our DFT code (169 atoms): 135 s on one H100.", "PBEsol transmission in our DFT code (169 atoms): 141 s on one H100.", "LAK transmission in our DFT code (169 atoms): 150 s on one H100.", "PBEsol+SOC transmission in our DFT code (169 atoms): 861 s on one H100."]}